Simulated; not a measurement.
{"formula": "Li2PbSiS4", "space_group": "I-42m", "property": "orbital make-up of the electronic states", "method": {"name": "r²SCAN, with Löwdin's projections of the states", "program": "our DFT code", "known_error": "In our tests on 61 crystals, our DFT code and VASP agreed within 0.05 eV on a centre and 1 point on a share nine times in ten, but another choice of orbitals often changes a share by 10 to 60% of itself, and typically moves a centre by 0.1 eV, or by 0.3 for an early metal's d and 0.7 for a metal's p."}, "notes": ["Our DFT code projects the states on free atoms' orbitals, made orthogonal by Löwdin's method, and our own script averages over energy, so counts and shares are approximate.", "A shell's centre is the mean energy of the middle 80% of its filled states, over all its element's atoms, and its marks are the means around their 10% and 90% points. Its count includes its share of the bonds, so a formally empty shell has one too.", "Energies are from the valence-band top, and states are counted down to −17 eV. A shell may have gaps between its marks, so its centre is a mean and needn't be a level. Weight in a distant band can pull a mark far out, and the centre too.", "The shares of the highest filled and the lowest empty state are means over any states that are degenerate with them. Those within 0.3 eV can differ, since a flatter band nearby can outweigh that state.", "The rest of the states lies in shells that aren't named, such as most elements' outer s, or in no orbital, as between the atoms. Most metals' empty p shells aren't projected on, so their neighbours' counts and shares take in part of that weight.", "These states are calculated without spin–orbit coupling, which would split Pb 6p.", "The remaining notes are on the crystal's structure and ground state.", "The gap in r²SCAN is typically 20 to 30% too narrow, by our tests.", "With spin–orbit coupling a gap in r²SCAN is usually too narrow, so it needn't be nearer the real one than the gap without."], "values": {"filled_shells": {"Pb 6s": {"electrons_per_atom": 1.9, "centre_eV": -6.91, "lower_mark_eV": -8.1, "upper_mark_eV": -1.7}, "Pb 6p": {"electrons_per_atom": 1.4, "centre_eV": null, "lower_mark_eV": null, "upper_mark_eV": -1.2}, "Si 3p": {"electrons_per_atom": 2.2, "centre_eV": null, "lower_mark_eV": null, "upper_mark_eV": -2.7}, "S 3p": {"electrons_per_atom": 4.9, "centre_eV": -2.1, "lower_mark_eV": -4.9, "upper_mark_eV": -0.6}}, "shares_within_0.3_eV_of_the_valence_band_top_percent": {"S 3p": 91, "Pb 6s": 6, "Pb 6p": 1, "the rest": 2}, "shares_within_0.3_eV_of_the_conduction_band_bottom_percent": {"Pb 6p": 71, "S 3p": 7, "Si 3p": 5, "the rest": 17}, "shares_of_the_highest_filled_state_percent": {"S 3p": 91, "Pb 6s": 8, "the rest": 1}, "shares_of_the_lowest_empty_state_percent": {"Pb 6p": 78, "Si 3p": 5, "S 3p": 3, "the rest": 15}}, "structure": {"cell": {"a": 6.466, "c": 7.804}, "sites": [["Li", "4d", 0, 0.5, 0.25], ["Pb", "2a", 0, 0, 0], ["Si", "2b", 0, 0, 0.5], ["S", "8i", 0.1906, 0.1906, 0.3432]], "relaxed_in": "r²SCAN", "starting_structure": "a calculated one, made by putting other elements into a structure from the Materials Project or the Crystallography Open Database and relaxing it with the learned potential PET-OMat"}, "ground_state": {"method": "r²SCAN", "program": "our DFT code", "energy_above_hull_meV_per_atom": 0, "magnetic_order": "none"}, "notes_on_the_results": {"notes": ["Part of Pb 6p lies far down, among the s bands, which pull its lower mark down to −11.0 eV, and can pull its centre too, which comes out at −3.42 eV, so neither is given as a value.", "Part of Si 3p lies far down, among the s bands, which pull its lower mark down to −12.3 eV, and can pull its centre too, which comes out at −6.64 eV, so neither is given as a value."]}, "run_times": {"this_property": ["Our DFT code, r²SCAN single point with density of states (8 atoms, 6×6×6 k-mesh, 12×12×12 k-mesh for the density of states): 15 s on 16 vCPUs (AMD EPYC)."]}}